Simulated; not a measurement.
{"formula": "La4O3Br4", "space_group": "Pmm2", "property": "electric field gradients and quadrupole couplings", "method": {"name": "r²SCAN", "program": "dft", "known_error": "In our tests on 74 crystals, 83 quadrupole couplings of various elements lay typically 10% from the measured ones, and within 25% four times in five, though small ones can be far off."}, "notes": ["The gradients are for atoms at rest. Vzz is the tensor's principal value of largest size. A coupling is the size of eQVzz/h, for the isotope's tabulated quadrupole moment Q (Stone, IAEA, INDC(NDS)-0833, 2021). A site's number counts its element's sites in the structure's order."], "caution": "Some of these results are doubtful; see the notes after them.", "structure": {"cell": {"a": 4.13, "b": 8.29, "c": 7.534}, "sites": [["La", "1a", 0, 0, 0], ["La", "1b", 0, 0.5, 0.0093], ["La", "2h", 0.5, 0.2457, 0.6776], ["O", "1c", 0.5, 0, 0.8408], ["O", "2g", 0, 0.2539, 0.8414], ["Br", "1a", 0, 0, 0.4781], ["Br", "1b", 0, 0.5, 0.4938], ["Br", "2h", 0.5, 0.2523, 0.198]], "relaxed_in": "r²SCAN", "starting_structure": "a calculated one from the Open Quantum Materials Database"}, "values": {"sites": {"La1": {"Vzz_1e21_V_per_m2": 10.7, "asymmetry": 0.08, "isotope": "139La", "quadrupole_coupling_size_MHz": 53.4, "highest_NQR_line_MHz": 11.4}, "La2": {"Vzz_1e21_V_per_m2": -13.9, "asymmetry": 0.1, "isotope": "139La", "quadrupole_coupling_size_MHz": 69.3, "highest_NQR_line_MHz": 14.8}, "La3": {"Vzz_1e21_V_per_m2": 10.9, "asymmetry": 0.71, "isotope": "139La", "quadrupole_coupling_size_MHz": 54.2, "highest_NQR_line_MHz": 11.0}, "O1": {"Vzz_1e21_V_per_m2": -0.33, "asymmetry": 0.8, "isotope": "17O", "quadrupole_coupling_size_MHz": 0.207, "highest_NQR_line_MHz": 0.057}, "O2": {"Vzz_1e21_V_per_m2": -0.32, "asymmetry": 0.94, "isotope": "17O", "quadrupole_coupling_size_MHz": 0.198, "highest_NQR_line_MHz": 0.053}, "Br1": {"Vzz_1e21_V_per_m2": 1.23, "asymmetry": 0.57, "Vzz_axis": "along b", "isotope": "79Br", "quadrupole_coupling_size_MHz": 9.15, "highest_NQR_line_MHz": 4.82}, "Br2": {"Vzz_1e21_V_per_m2": -2.44, "asymmetry": 0.53, "Vzz_axis": "along c (towards a neighbouring La)", "isotope": "79Br", "quadrupole_coupling_size_MHz": 18.2, "highest_NQR_line_MHz": 9.53}, "Br3": {"Vzz_1e21_V_per_m2": -1.94, "asymmetry": 0.21, "Vzz_axis": "at 76° to its shortest bond (to La)", "isotope": "79Br", "quadrupole_coupling_size_MHz": 14.5, "highest_NQR_line_MHz": 7.3}}}, "ground_state": {"method": "r²SCAN", "program": "dft", "energy_above_hull_meV_per_atom": 4, "magnetic_order": "none"}, "notes_on_the_results": {"notes": ["By Löwdin's projections, Br1's p orbital along the axis of Vzz holds 1.80 electrons, and the two across it 1.81 each on average; Br2's p orbital along the axis of Vzz holds 1.81 electrons, and the two across it 1.80 each on average; Br3's p orbital along the axis of Vzz holds 1.81 electrons, and the two across it 1.80 each on average. These counts move charge from anions to cations, so they compare only between sites with like neighbours, and to about 0.03 electron. In our tests an imbalance of under 0.2 electron followed the gradient poorly.", "Where the asymmetry is near 1, Vzz's sign and axis say little.", "The remaining notes are on the crystal's structure and ground state.", "At its size, the gap in r²SCAN is typically 20 to 40% too narrow, by our tests, and can be under half the real one."]}, "run_times": {"this_property": ["r²SCAN single point with electric field gradients (11 atoms, 160 k-points): 32 s on 4 vCPUs (Intel Xeon).", "r²SCAN single point (11 atoms, 160 k-points): 44 s on 4 vCPUs (Intel Xeon).", "Together these used 5.1 vCPU-minutes."]}}